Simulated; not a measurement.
{"formula": "Ba2SmInSe5", "space_group": "Cmc2_1", "property": "relaxed structure and ground state", "method": {"name": "MS2", "program": "VASP 6.6.1", "in_general": "The crystal is relaxed with density functional theory in VASP, a plane-wave PAW code, using MS2, a meta-GGA functional, with spin. DFT starts from a learned potential's guess (PET-MAD or PET-OMat) where that lies near the starting structure, and from the starting structure too where the guess goes far. A few collinear magnetic orders are tried wherever a moment survives, and the relaxation keeps the starting symmetry unless such an order lowers it. All this is at 0 K, for perfectly ordered crystals, without zero-point energy, spin–orbit coupling, a Hubbard U or long-range dispersion forces. VASP gives the energies, forces and stresses, and our own optimiser moves the atoms and the cell, with the stress corrected for the finite cutoff. In our tests, runs on one structure settled in states up to 0.17 eV per atom apart, and volumes were up to 8% too small.", "caveats": ["Sm's empty 4f level may really lie below the conduction band, and narrow the gap.", "Holding 4f in the core can leave false steps in formation energy against La and Lu, which keep it in the valence. We haven't measured them in MS2. A frozen 4f shell overstates the lanthanides' contraction. In our r²SCAN tests against measured cells, insulators' volumes were typically 2% too large with Pr or Nd and 1 to 2% too small with Dy to Tm, against 0.5% too large with Y, La or Lu.", "Our PAW files hold the 4f electrons of Sm in the core, as those of a trivalent ion, so its 4f moments and levels are left out unless a method treats that shell by name."]}, "notes": ["Sm is calculated as trivalent, with its 4f electrons held in the core, so their moment and levels are left out.", "Holding 4f in the core can leave false steps in formation energy against La and Lu, which keep it in the valence. We haven't measured them in MS2. A frozen 4f shell overstates the lanthanides' contraction. In our r²SCAN tests against measured cells, insulators' volumes were typically 2% too large with Pr or Nd and 1 to 2% too small with Dy to Tm, against 0.5% too large with Y, La or Lu. Sm's empty 4f level may really lie below the conduction band, and narrow the gap."], "values": {"volume_Å3_per_atom": 30.37, "density_g_per_cm3": 5.68, "formation_energy_eV_per_atom": -1.748, "band_gap_eV": 1.51, "least_direct_gap_eV": 1.51, "magnetic_order_without_4f_moments": "none"}, "structure": {"cell": {"a": 4.306, "b": 19.023, "c": 13.345}, "sites": [["Ba", "4a", 0, 0.1168, 0], ["Ba", "4a", 0, 0.1302, 0.3676], ["Sm", "4a", 0, 0.2115, 0.664], ["In", "4a", 0, 0.446, 0.2432], ["Se", "4a", 0, 0.0491, 0.6307], ["Se", "4a", 0, 0.291, 0.0216], ["Se", "4a", 0, 0.3138, 0.3151], ["Se", "4a", 0, 0.3577, 0.6812], ["Se", "4a", 0, 0.4961, 0.914]], "relaxed_in": "MS2", "starting_structure": "a measured one from the Crystallography Open Database", "before_relaxation": {"space_group": "Cmc2_1", "cell": {"a": 4.287, "b": 18.805, "c": 13.25}, "sites": [["Ba", "4a", 0, 0.1162, 0], ["Ba", "4a", 0, 0.1312, 0.3675], ["Sm", "4a", 0, 0.2108, 0.6642], ["In", "4a", 0, 0.4486, 0.2447], ["Se", "4a", 0, 0.0481, 0.6324], ["Se", "4a", 0, 0.291, 0.0208], ["Se", "4a", 0, 0.3143, 0.3153], ["Se", "4a", 0, 0.3588, 0.6814], ["Se", "4a", 0, 0.4948, 0.9163]]}}, "measured": ["Measured at 153 K: a = 4.287 Å, b = 18.805 Å and c = 13.250 Å (Yin et al., Inorganic Chemistry, 2012; COD 4329520). The relaxed volume is 2.3% larger. In the measured cell, the relaxed fractional coordinates put every atom within 0.05 Å of its measured place."], "notes_on_the_results": {"notes": ["Relaxed Ba₂SmInSe₅: space group Cmc2_1, 18 atoms in the primitive cell, 30.37 Å³ per atom, 5.68 g/cm³", "Neighbours: Ba1 and Ba2 have 8 Se at 3.27 to 3.83 Å. Sm has 6 Se at 2.79 to 3.12 Å [SmSe₆ octahedron, uneven bonds, angles 84 to 97°]. In has 4 Se (1 at 2.53, 2 at 2.63 and 1 at 2.69 Å) [InSe₄, with angles of 95, 104, 110 and 120°]. Se1 has 2 In at 2.63 Å (110° apart), 1 Sm at 3.12 Å and 2 Ba at 3.61 and 3.83 Å. Se2 has 2 Sm at 2.87 Å (97° apart) and 3 Ba (1 at 3.32 and 2 at 3.33 Å). Se3 has 1 In at 2.69 Å, 2 Sm at 2.99 Å and 3 Ba (2 at 3.53 and 1 at 3.56 Å). Se4 has 1 Sm at 2.79 Å and 4 Ba (2 at 3.27 and 2 at 3.30 Å). Se5 has 1 In at 2.53 Å and 4 Ba (2 at 3.29 and 2 at 3.35 Å). The shortest Sm–In distance is 3.84 Å.", "Formation energy: −1.748 eV per atom, from bcc Ba (space group Im-3m), rhombohedral Sm (space group R-3m), tetragonal In (space group I4/mmm) and trigonal Se (space group P3_121).", "Magnetism: no moments survive from a start with parallel spins. Sm's 4f moment is left out, since its 4f electrons are held in the core.", "Band gap (MS2): 1.51 eV, direct, at Γ."]}, "run_times": {"this_calculation": ["The learned potential PET-OMat, first guess at the structure, which DFT may not use (18 atoms): 9 s on 4 vCPUs (AMD EPYC).", "VASP, MS2 single point (18 atoms, 10 k-points, spin-polarised, light settings): 7.6 min on 4 vCPUs (AMD EPYC).", "VASP, MS2 single point (18 atoms, 81 k-points): 5.6 min on 16 vCPUs (AMD EPYC).", "The learned potential PET-OMat, finite-difference Hessian to precondition DFT's relaxation (18 atoms): 13 s on 4 vCPUs (AMD EPYC).", "VASP, MS2 relaxation (18 atoms, 10 k-points, 3 steps): 6.4 min on 16 vCPUs (AMD EPYC).", "VASP, MS2 single point with band energies (18 atoms, 20 k-points, bands at 59 k-points): 17 min on 16 vCPUs (AMD EPYC).", "Together these used 8.2 vCPU-hours."]}}